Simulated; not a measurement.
{"formula": "Sc3NiRh", "space_group": "P2_1/m", "property": "Bader charges", "method": {"name": "r²SCAN, with Bader's analysis of the density", "program": "our DFT code", "known_error": "In our tests on over 100 crystals, our DFT code's and VASP's mean charges of an element differed by 0.01 e in the median, and by about 0.3 e at most, in perchlorates, where our DFT code's match a calculation with all the electrons."}, "notes": ["Sites are numbered by element in the order of the structure's list, and are given only where an element's atoms differ by 0.05 e or more.", "A Bader charge is not an oxidation state: in a salt it's usually smaller, and in an alloy it also counts how the atoms share the space.", "Our own script averages the atoms' charges, and gives any maximum of the density on a bond between two like atoms of a non-metal or metalloid to those atoms.", "Electrons between the atoms, as in an electride, count as an atom's unless the density has a maximum there."], "structure": {"cell": {"a": 6.67, "b": 3.899, "c": 7.583, "beta": 109.93}, "sites": [["Sc", "2e", 0.0859, 0.25, 0.2327], ["Sc", "2e", 0.3077, 0.25, 0.9265], ["Sc", "2e", 0.6391, 0.25, 0.4019], ["Ni", "2e", 0.0606, 0.25, 0.5866], ["Rh", "2e", 0.6516, 0.25, 0.8116]], "relaxed_in": "r²SCAN", "starting_structure": "a calculated one from the Alexandria database"}, "values": {"mean_charges_e": {"Sc": 1.44, "Ni": -1.51, "Rh": -2.79}, "charges_of_unlike_sites_e": {"Sc1": 1.45, "Sc2": 1.35, "Sc3": 1.51}, "mean_basin_volumes_Å3": {"Sc": 12.4, "Ni": 21.0, "Rh": 34.6}}, "ground_state": {"method": "r²SCAN", "program": "our DFT code", "energy_above_hull_meV_per_atom": 50, "magnetic_order": "none"}, "run_times": {"this_property": ["Our DFT code, r²SCAN single point with Bader charges (10 atoms, 480 k-points): 18 s on 16 vCPUs (AMD EPYC)."]}}